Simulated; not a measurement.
{"material": "amorphous In₆₀Ga₄₀ oxide", "family": "amorphous oxide semiconductors", "design": {"base": "In", "second": "Ga", "second_percent": 40, "third": null, "third_percent": 0, "fourth": null, "fourth_percent": 0}, "nominal_atomic_percent": {"Ga": 16.0, "In": 24.0, "O": 60.0}, "method": "The learned potential PET-MAD-S 1.6 cooled 6 melts of about 100 atoms (starting temperature 3300 to 3600 K) at 73 to 80 K/ps, with its pressure corrected to DFT's, to 45% of their starting temperature, and then to 300 K in a few ps. r²SCAN+rVV10 then relaxed each glass's atoms and volume at 0 K. Springs kept the hot anions from pairing. So fast a quench leaves more disorder than a real glass has, and the composition may really crystallise or unmix. VASP then calculated the cells in r²SCAN+rVV10 at one k-point, without spin. A cell counts as relaxed if no force is over 0.15 eV/Å. A learned potential proposes how the ions follow a strain or a field, and directions in which it slides are pinned. That can leave one cell's modulus a fifth too high. The moduli are Voigt's averages, an upper bound. Neighbours are counted within 1.32 times the cation's usual distance to its three nearest anions, and their means are over the cations. The mean bond length averages each kind of bond's median. The formation energy is from the elements' crystals and molecules, whose runs had their own cutoff and k-meshes, with no correction. The electrons' responses are plain r²SCAN's. ε∞ is from our DFT code, by perturbation theory on a 3×3×3 mesh, with the cells as VASP had relaxed them. The ions' part of κ is VASP's, with Born charges from a finite field at one k-point. The spectrum is VASP's, of independent electrons on a 3×3×3 mesh, with the empty bands raised by HSE06's shift. Tauc's line is fitted where α is 30,000 to 200,000 per cm, and no gap is given where it ends well below the cells' lowest transitions. The index is at 633 nm, from our DFT code's ε∞, with that spectrum's dispersion.", "check_against_measurements": {"summary": "Against measurements on dense films and bulk glasses of oxides and oxynitrides, this method's mean error, and its root-mean-square error in a change, were: density 1% low and 5% (45 cases); Young's modulus 18% low and 21% (29 cases); index 1% high and 3% (34 cases); dielectric constant κ 3% low and 37% (76 cases); Tauc gap 13% low and 23% (31 cases, and 1 with no value). Over amorphous materials of all sorts, they were 1% high and 2% for 50 bond lengths, and 1% high and 13% for 53 coordination numbers. No formation energy or thermal conductivity was compared. Those cases had ε∞ from VASP's finite field at one k-point, so the index and κ with our DFT code's ε∞ haven't been compared with measurements.", "properties": {"density": {"bar": "met", "least_change_taken_as_resolved": "12%"}, "Young's modulus": {"bar": "missed, with an error in a change of 21% (23% among films), against a bar of 11% and 64% for predicting no change", "least_change_taken_as_resolved": "26%"}, "refractive index": {"bar": "missed, with an error in a change of 4.1% among films, against a bar of 3.5% and 19% for predicting no change", "least_change_taken_as_resolved": "7%"}, "dielectric constant κ": {"bar": "missed, with an error in a change of 37% (45% among films), against a bar of 15% and 90% for predicting no change", "least_change_taken_as_resolved": "57%"}, "mean bond length": {"bar": "missed, with an error in a change of 2.7% among films, against a bar of 2% and 22% for predicting no change", "least_change_taken_as_resolved": "4%"}, "mean coordination number": {"bar": "missed, with an error in a change of 13% (15% among films), against a bar of 10% and 69% for predicting no change", "least_change_taken_as_resolved": "17%"}}}, "density_g_per_cm3": {"mean": 6.334, "standard_error": 0.065, "cells": 6}, "youngs_modulus_gpa": {"mean": 115.784, "standard_error": 3.978, "cells": 6}, "refractive_index": {"mean": 2.106, "standard_error": 0.007, "cells": 4}, "static_dielectric_constant": {"mean": 16.629, "standard_error": 0.512, "cells": 4}, "mean_coordination": {"mean": 5.258, "standard_error": 0.075, "cells": 6}, "mean_bond_length_angstrom": {"mean": 2.065, "standard_error": 0.007, "cells": 6}, "formation_energy_ev_per_atom": {"mean": -1.872, "standard_error": 0.006, "cells": 6}, "reuss_lower_bound_on_youngs_modulus_gpa": 107.764, "neighbours": {"Ga": {"O": {"number": 4.635, "median_distance_angstrom": 1.891}}, "In": {"O": {"number": 5.674, "median_distance_angstrom": 2.16}}, "O": {"Ga": {"number": 1.236, "median_distance_angstrom": 1.891}, "In": {"number": 2.269, "median_distance_angstrom": 2.16}}}, "notes_on_the_results": {"remarks": ["HSE06's highest filled and lowest empty levels at Γ, which may be a defect's, lie 2.60, 2.40, 2.56, 2.32 eV apart in the cells. It puts the six levels on each side of the gap 1.12 eV further apart, on average, than r²SCAN does.", "No Tauc gap is given, since the fitted line ends below the cells' lowest transitions.", "The cells' own indices are 2.110, 2.092, 2.098, 2.124, and those cells' mean density is 6.399 g/cm³."]}, "run_times": ["r²SCAN response to a field in our DFT code, 4 runs (100 atoms): 27 to 30 s each on one H100."]}